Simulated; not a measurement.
{"material": "amorphous Hf₀.₈Al₀.₂O₁.₉ on monolayer MoTe₂", "family": "amorphous insulators on monolayer channels", "design": {"channel": "MoTe2", "host": "Hf", "guest": "Al", "share": 0.2, "nitrogen": 0}, "what": "one cell of amorphous Hf₀.₈Al₀.₂O₁.₉", "formula": "Al8Hf32O76", "method": "Quenched from the melt with the learned potential PET-MAD, which also gave the vibrations, and relaxed with its cell in r²SCAN (our DFT code). The gap with vibrations is from one snapshot, so its difference from the gap at rest is noisy. A gap is at Γ. It passes over one filled level for every 20 anions, and up to as many empty ones that are spread over fewer than ten atoms. The optical permittivity is from r²SCAN in VASP.", "check_against_measurements": {"summary": "This method failed its check, against 20 barriers for holes by photoemission on MoS₂ and WS₂ of one or more layers. A change of insulator was 1.31 eV off (root mean square), where 0.5 was allowed and predicting no change gives 1.28. The values were 1.0 eV off, and the worst, one each of TiO₂ and ZnO, 2.5 eV. Three changes of channel on silica were 0.95 eV off, against 0.57. Six conduction edges by internal photoemission were from 0.4 eV too low to 1.4 eV too high. These figures are from before hydrogen was tethered to the anions in the melt. The channel's gap, which the barrier for electrons subtracts, is unchecked, as are the density, the permittivity and the bonds.", "properties": {}}, "caveats": ["By our own rule, a cell is partly crystallised if its cations' strongest Bragg peak is over half a perfect crystal's. Glassy ones have 0.15 to 0.4 of it, and some lie between.", "The hybrid's gaps of these glasses can miss those of real films by about 2 eV either way. Silica's is 9.9 eV against a measured 8.9 (Afanas'ev and Stesmans, 2000)."], "quench_ps": 13.8, "partly_crystallised": false, "density_g_cm3": 7.997, "optical_permittivity_zz": 3.853, "gap_ev": {"r2scan": 4.643, "hse06": 5.745, "dielectric_dependent_pbe0": 6.592, "dielectric_dependent_pbe0_with_vibrations": 6.288}, "cations": {"Al": {"anions_around": 4.375, "median_bond_angstrom": 1.781}, "Hf": {"anions_around": 6.188, "median_bond_angstrom": 2.1}}, "largest_force_left_ev_angstrom": 0.053, "structure_from_learned_potential": {"lattice_angstrom": [[11.426, 0.0, 0.0], [0.0, 11.426, 0.0], [0.0, 0.0, 11.426]], "sites_fractional": [["O", 0.5649, 0.1254, 0.2133], ["O", 0.3854, 0.8643, 0.7424], ["O", 0.1839, 0.7209, 0.5774], ["O", 0.3489, 0.6294, 0.714], ["O", 0.9679, 0.3404, 0.5919], ["O", 0.2033, 0.8465, 0.3462], ["O", 0.2623, 0.7257, 0.9251], ["Hf", 0.9846, 0.5945, 0.8392], ["O", 0.5761, 0.5792, 0.2931], ["O", 0.9397, 0.4207, 0.3627], ["O", 0.0211, 0.0989, 0.7031], ["O", 0.8145, 0.9683, 0.4025], ["O", 0.157, 0.3055, 0.4556], ["O", 0.2785, 0.908, 0.1328], ["Hf", 0.8533, 0.291, 0.2906], ["O", 0.2074, 0.4895, 0.5962], ["Hf", 0.5038, 0.7186, 0.693], ["Hf", 0.2999, 0.385, 0.3729], ["O", 0.8038, 0.5909, 0.8132], ["O", 0.89, 0.9825, 0.8562], ["O", 0.8269, 0.8578, 0.0214], ["Hf", 0.6564, 0.8847, 0.9839], ["Hf", 0.9697, 0.0196, 0.332], ["Hf", 0.4569, 0.0063, 0.8192], ["Hf", 0.6222, 0.7483, 0.2544], ["O", 0.9207, 0.1741, 0.4298], ["Hf", 0.7377, 0.8455, 0.5116], ["O", 0.7804, 0.6704, 0.1835], ["O", 0.5926, 0.8508, 0.3967], ["Al", 0.197, 0.0349, 0.1114], ["Hf", 0.7627, 0.1161, 0.5148], ["Hf", 0.5293, 0.1873, 0.3774], ["O", 0.5622, 0.3176, 0.5237], ["O", 0.5901, 0.8587, 0.6204], ["O", 0.4301, 0.3842, 0.7222], ["O", 0.4397, 0.8015, 0.2335], ["Al", 0.1242, 0.5498, 0.2165], ["O", 0.6003, 0.6047, 0.5972], ["O", 0.181, 0.2568, 0.7212], ["O", 0.4343, 0.5653, 0.0545], ["Hf", 0.9712, 0.9295, 0.7087], ["O", 0.3894, 0.5156, 0.4652], ["Al", 0.1729, 0.8564, 0.4956], ["O", 0.229, 0.6543, 0.1675], ["O", 0.0007, 0.6851, 0.9831], ["Al", 0.9943, 0.706, 0.5875], ["O", 0.7471, 0.4943, 0.4677], ["O", 0.3119, 0.4097, 0.9291], ["O", 0.6419, 0.923, 0.1721], ["Hf", 0.4644, 0.9082, 0.4981], ["Hf", 0.0515, 0.466, 0.5016], ["Hf", 0.9246, 0.7469, 0.1212], ["Al", 0.2834, 0.7859, 0.2271], ["O", 0.5909, 0.0657, 0.4951], ["O", 0.1522, 0.5346, 0.8387], ["O", 0.4941, 0.1341, 0.7143], ["O", 0.1211, 0.4731, 0.0796], ["Hf", 0.3359, 0.2846, 0.058], ["O", 0.4907, 0.961, 0.9937], ["O", 0.1287, 0.0773, 0.2447], ["Hf", 0.5663, 0.4838, 0.4508], ["Hf", 0.2528, 0.0683, 0.3764], ["O", 0.569, 0.7198, 0.8553], ["O", 0.2927, 0.3672, 0.2008], ["O", 0.3305, 0.1181, 0.1302], ["O", 0.3498, 0.2127, 0.4075], ["Hf", 0.8453, 0.5763, 0.33], ["Al", 0.3055, 0.6164, 0.5594], ["O", 0.8311, 0.7352, 0.6156], ["O", 0.7602, 0.7212, 0.3887], ["O", 0.169, 0.5062, 0.356], ["O", 0.8513, 0.1012, 0.2056], ["O", 0.6464, 0.5096, 0.9988], ["Hf", 0.0652, 0.2069, 0.5692], ["O", 0.6741, 0.2682, 0.8725], ["Al", 0.5504, 0.6326, 0.9804], ["O", 0.0312, 0.7517, 0.7469], ["Hf", 0.7484, 0.4309, 0.8831], ["O", 0.2895, 0.9622, 0.5232], ["O", 0.6427, 0.9841, 0.8303], ["Hf", 0.918, 0.0196, 0.0345], ["O", 0.9721, 0.6247, 0.4532], ["O", 0.9753, 0.2869, 0.1695], ["O", 0.4063, 0.744, 0.5262], ["O", 0.922, 0.433, 0.9168], ["O", 0.9737, 0.9075, 0.1865], ["Hf", 0.2257, 0.7744, 0.769], ["O", 0.6971, 0.4254, 0.7149], ["O", 0.1515, 0.9381, 0.7728], ["Hf", 0.0231, 0.3266, 0.0172], ["O", 0.6011, 0.7405, 0.0722], ["Hf", 0.4505, 0.9738, 0.1661], ["O", 0.5025, 0.3678, 0.3168], ["O", 0.7405, 0.188, 0.6721], ["O", 0.7312, 0.0624, 0.0193], ["O", 0.3182, 0.0931, 0.8766], ["O", 0.1659, 0.2364, 0.9784], ["Hf", 0.1532, 0.1116, 0.8404], ["Hf", 0.5703, 0.2877, 0.6982], ["Hf", 0.7632, 0.1171, 0.8356], ["Hf", 0.7777, 0.562, 0.6329], ["O", 0.0935, 0.023, 0.9978], ["Al", 0.7007, 0.0678, 0.1736], ["O", 0.5032, 0.3153, 0.074], ["O", 0.9897, 0.6192, 0.2267], ["O", 0.021, 0.8582, 0.54], ["O", 0.7091, 0.2153, 0.3703], ["O", 0.4208, 0.0124, 0.3455], ["O", 0.82, 0.9764, 0.6214], ["Hf", 0.2643, 0.4129, 0.7512], ["Hf", 0.2609, 0.5699, 0.0016], ["O", 0.7417, 0.4111, 0.2179], ["O", 0.9169, 0.1862, 0.9452], ["Hf", 0.5737, 0.4434, 0.161], ["O", 0.9687, 0.5567, 0.6534], ["O", 0.0975, 0.0528, 0.4621]]}, "structure_after_r2scan": {"lattice_angstrom": [[11.313, -0.251, -0.249], [-0.251, 11.444, -0.124], [-0.249, -0.124, 11.469]], "sites_fractional": [["O", 0.5659, 0.1246, 0.2106], ["O", 0.3898, 0.8621, 0.7489], ["O", 0.1866, 0.7178, 0.5845], ["O", 0.3582, 0.6265, 0.7163], ["O", 0.9758, 0.3361, 0.595], ["O", 0.2052, 0.8431, 0.3529], ["O", 0.2843, 0.724, 0.9358], ["Hf", 0.9886, 0.5932, 0.8425], ["O", 0.5737, 0.5805, 0.295], ["O", 0.9324, 0.4233, 0.3659], ["O", 0.0332, 0.0938, 0.7034], ["O", 0.8159, 0.9699, 0.404], ["O", 0.1582, 0.3089, 0.4565], ["O", 0.2676, 0.9024, 0.1395], ["Hf", 0.8484, 0.2926, 0.2869], ["O", 0.2079, 0.4921, 0.5989], ["Hf", 0.5106, 0.7264, 0.6926], ["Hf", 0.2936, 0.3807, 0.3597], ["O", 0.8059, 0.5931, 0.8149], ["O", 0.8855, 0.98, 0.852], ["O", 0.8177, 0.8496, 0.0119], ["Hf", 0.6441, 0.8777, 0.9803], ["Hf", 0.9656, 0.0274, 0.3304], ["Hf", 0.4495, 0.0146, 0.8223], ["Hf", 0.6198, 0.7498, 0.2549], ["O", 0.9242, 0.1783, 0.4255], ["Hf", 0.7439, 0.8459, 0.5133], ["O", 0.7728, 0.6705, 0.1824], ["O", 0.5942, 0.8493, 0.3994], ["Al", 0.1907, 0.0278, 0.1155], ["Hf", 0.7691, 0.1202, 0.5124], ["Hf", 0.5275, 0.189, 0.3732], ["O", 0.5543, 0.3189, 0.5195], ["O", 0.5987, 0.8633, 0.6202], ["O", 0.4387, 0.3836, 0.7284], ["O", 0.4372, 0.8022, 0.2344], ["Al", 0.1161, 0.5502, 0.2135], ["O", 0.6019, 0.6103, 0.5997], ["O", 0.1925, 0.2594, 0.721], ["O", 0.4401, 0.5565, 0.0598], ["Hf", 0.9746, 0.9252, 0.712], ["O", 0.3855, 0.5139, 0.4634], ["Al", 0.1806, 0.851, 0.5031], ["O", 0.2307, 0.6496, 0.1725], ["O", 0.001, 0.6873, 0.9866], ["Al", 0.0024, 0.7049, 0.5919], ["O", 0.7442, 0.5004, 0.4686], ["O", 0.3071, 0.4095, 0.9288], ["O", 0.6392, 0.9221, 0.1722], ["Hf", 0.4719, 0.9138, 0.4977], ["Hf", 0.0507, 0.4647, 0.5025], ["Hf", 0.9165, 0.7461, 0.1185], ["Al", 0.2807, 0.7844, 0.2338], ["O", 0.5939, 0.0699, 0.4921], ["O", 0.1606, 0.548, 0.8376], ["O", 0.4837, 0.1271, 0.7018], ["O", 0.1139, 0.4767, 0.0741], ["Hf", 0.3363, 0.2712, 0.0445], ["O", 0.4818, 0.9578, 0.9935], ["O", 0.1267, 0.0737, 0.2454], ["Hf", 0.5621, 0.4852, 0.4485], ["Hf", 0.2531, 0.0593, 0.3774], ["O", 0.5757, 0.7223, 0.8598], ["O", 0.2892, 0.3568, 0.1873], ["O", 0.3275, 0.1119, 0.1293], ["O", 0.3457, 0.2115, 0.3993], ["Hf", 0.8416, 0.5782, 0.3293], ["Al", 0.3075, 0.6154, 0.5606], ["O", 0.8405, 0.7409, 0.6205], ["O", 0.7656, 0.725, 0.3874], ["O", 0.1638, 0.4995, 0.349], ["O", 0.8474, 0.1055, 0.2067], ["O", 0.6458, 0.5088, 0.9933], ["Hf", 0.0764, 0.2087, 0.5716], ["O", 0.6701, 0.2651, 0.8652], ["Al", 0.5506, 0.6275, 0.9785], ["O", 0.039, 0.751, 0.7548], ["Hf", 0.7444, 0.4322, 0.8782], ["O", 0.2969, 0.9635, 0.5274], ["O", 0.6286, 0.9849, 0.8288], ["Hf", 0.9122, 0.0139, 0.0293], ["O", 0.9775, 0.6261, 0.4553], ["O", 0.9723, 0.2947, 0.1699], ["O", 0.4064, 0.7462, 0.5305], ["O", 0.9203, 0.4294, 0.9106], ["O", 0.9642, 0.9095, 0.1829], ["Hf", 0.2322, 0.7667, 0.7809], ["O", 0.697, 0.4234, 0.7086], ["O", 0.1676, 0.9383, 0.7872], ["Hf", 0.0162, 0.3245, 0.0165], ["O", 0.5903, 0.7393, 0.075], ["Hf", 0.4467, 0.9713, 0.1643], ["O", 0.5009, 0.3673, 0.3113], ["O", 0.7395, 0.1858, 0.6704], ["O", 0.7273, 0.0551, 0.0163], ["O", 0.3323, 0.1257, 0.8905], ["O", 0.1553, 0.2385, 0.974], ["Hf", 0.161, 0.1143, 0.8413], ["Hf", 0.5675, 0.2818, 0.69], ["Hf", 0.7591, 0.1157, 0.8323], ["Hf", 0.7774, 0.5659, 0.6354], ["O", 0.0894, 0.0248, 0.9964], ["Al", 0.6972, 0.0667, 0.167], ["O", 0.505, 0.3103, 0.0687], ["O", 0.9844, 0.6208, 0.2248], ["O", 0.0316, 0.8585, 0.5507], ["O", 0.7089, 0.2245, 0.3769], ["O", 0.4224, 0.0127, 0.345], ["O", 0.8279, 0.9811, 0.6201], ["Hf", 0.2748, 0.4209, 0.752], ["Hf", 0.2633, 0.5675, 0.0079], ["O", 0.7404, 0.4162, 0.2173], ["O", 0.9053, 0.1833, 0.946], ["Hf", 0.5692, 0.4455, 0.1576], ["O", 0.9673, 0.5564, 0.6545], ["O", 0.0991, 0.056, 0.4621]]}, "run_times": ["r²SCAN and HSE06 on the channel in our DFT code, 2 runs (3 to 12 atoms): 17 to 235 s each on 16 vCPUs (AMD EPYC, Intel Xeon).", "melt, quench and vibrations of the glass with PET-MAD, 6 runs (116 atoms): 1,861 to 2,797 s each on 4 vCPUs (AMD EPYC).", "r²SCAN relaxation of the glass in our DFT code, 6 runs (116 atoms): 190 to 754 s each on 16 vCPUs (AMD EPYC, Intel Xeon).", "levels of the glass in our DFT code, once with HSE06 and twice with dielectric-dependent PBE0, 6 runs (116 atoms): 586 to 992 s each on 16 vCPUs (AMD EPYC, Intel Xeon).", "melt and quench of the film with PET-MAD, 16 runs (157 atoms): 2,080 to 4,168 s each on 4 vCPUs (AMD EPYC).", "relaxation of the sheet on the film with PET-MAD and D3, 16 runs (193 atoms): 593 to 836 s each on 4 vCPUs (AMD EPYC).", "r²SCAN+rVV10 relaxation of the stack in our DFT code, 16 runs (193 atoms): 154 to 281 s each on 16 vCPUs (AMD EPYC, Intel Xeon)."]}